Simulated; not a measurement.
{"formula": "Y2ScAgO", "space_group": "P4/mmm", "property": "Bader charges", "method": {"name": "r²SCAN, with Bader's analysis of the density", "program": "our DFT code", "known_error": "In our tests on over 100 crystals, our DFT code's and VASP's mean charges of an element differed by 0.01 e in the median, and by about 0.3 e at most, in perchlorates, where our DFT code's match a calculation with all the electrons."}, "notes": ["A Bader charge is not an oxidation state: in a salt it's usually smaller, and in an alloy it also counts how the atoms share the space.", "Our own script averages the atoms' charges, and gives any maximum of the density on a bond between two like atoms of a non-metal or metalloid to those atoms.", "Electrons between the atoms, as in an electride, count as an atom's unless the density has a maximum there."], "values": {"mean_charges_e": {"Y": 1.45, "Sc": 1.23, "Ag": -2.53, "O": -1.6}, "mean_basin_volumes_Å3": {"Y": 17.3, "Sc": 14.2, "Ag": 38.1, "O": 12.6}}, "structure": {"cell": {"a": 4.807, "c": 4.305}, "sites": [["Y", "2e", 0, 0.5, 0.5], ["Sc", "1a", 0, 0, 0], ["Ag", "1c", 0.5, 0.5, 0], ["O", "1b", 0, 0, 0.5]], "relaxed_in": "r²SCAN", "starting_structure": "a calculated one from the Alexandria database"}, "ground_state": {"method": "r²SCAN", "program": "our DFT code", "energy_above_hull_meV_per_atom": 76, "magnetic_order": "none"}, "run_times": {"this_property": ["Our DFT code, r²SCAN single point with Bader charges (5 atoms, 800 k-points): 11 s on 4 vCPUs (AMD EPYC)."]}}